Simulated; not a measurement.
{"formula": "BeSb2O6", "space_group": "P4_2/mnm", "property": "refractive index and optical absorption", "method": {"name": "r²SCAN by independent particles, moved to HSE06's gap, without excitons, local fields, phonons or spin–orbit coupling", "program": "dft", "known_error": "In our tests on 54 crystals with direct gaps over 1.2 eV, it missed the refractive index measured below the gap by 3% on average, while Abbe numbers were about a quarter too high, and absorption near the edge was often only half the measured."}, "notes": ["If p, d or f levels of Sb form a band edge, spin–orbit coupling mixes them, which can brighten a weak or forbidden transition, though not one that parity forbids, and can shrink the spread between polarisations.", "The onsets share the error of HSE06's gap. In our tests on 31 oxides and halides of Zn, Cd, Ga, In, Ge, Sn or Sb, HSE06's gap was nearly always narrower than the measured one, by 0.55 eV on average.", "The remaining notes are on the crystal's structure and ground state.", "The gap in r²SCAN is typically 20 to 30% too narrow, by our tests."], "structure": {"cell": {"a": 4.55, "c": 8.914}, "sites": [["Be", "2a", 0, 0, 0], ["Sb", "4e", 0, 0, 0.3319], ["O", "4f", 0.2974, 0.2974, 0], ["O", "8j", 0.3096, 0.3096, 0.3404]], "relaxed_in": "r²SCAN", "starting_structure": "a guess, made by putting other elements into another crystal's structure, and relaxing or resizing it with learned potentials"}, "values": {"refractive_index_at_long_wavelengths": 1.94, "electronic_permittivity": 3.78, "refractive_index_at_589_nm": 1.98, "refractive_index_at_589_nm_by_polarisation": {"across c": 1.95, "along c": 2.03}, "birefringence_at_long_wavelengths": 0.086, "birefringence_at_589_nm": 0.085, "abbe_number": 41, "onset_of_direct_absorption_at_1_per_μm_eV": 4.31, "onset_above_band_gap_eV": 0.85, "onset_of_direct_absorption_at_10_per_μm_eV": 5.37, "direct_absorption_at_589_nm_per_μm": 0, "efficiency_of_an_ideal_solar_cell_0.5_μm_thick_by_direct_absorption_percent": 0.0}, "ground_state": {"method": "r²SCAN", "program": "dft", "energy_above_hull_meV_per_atom": 22, "magnetic_order": "none"}, "notes_on_the_results": {"notes": ["Every transition is moved up by 1.10 eV, which makes the least direct gap 3.46 eV, as in HSE06. That is also its band gap.", "The transition across r²SCAN's least direct gap, at Γ, is forbidden or nearly so: its Kane energy 2|p|²/m is under 0.01 eV. The first transition at that point whose mean Kane energy is 1 eV or more lies 0.84 eV higher.", "Direct absorption that is under 1 per μm, but can still matter in a thick piece, begins at the least direct gap of 3.46 eV.", "Some polarisation reaches 1 per μm at 4.29 eV, and at 5.10 eV all of them do, a spread of 0.81 eV. By axis, it is first reached at 4.29 eV across c and 5.10 eV along c.", "Up to 10 eV, the mean ε₂, smoothed by 0.1 eV, has peaks of 2.2 at 7.4 eV and 3.3 at 8.5 eV."]}, "run_times": {"this_property": ["HSE06 single point with band energies (18 atoms, 75 k-points, bands at 1 k-point): 26 s on 16 vCPUs (Intel Xeon).", "r²SCAN single point with independent-particle optics (18 atoms, 100 k-points, 50-point k-mesh for the optics, 113 bands, k·p interpolation between the k-points): 22 s on 4 vCPUs (AMD EPYC).", "r²SCAN single point with independent-particle optics (18 atoms, 100 k-points, 1 k-point for the optics, 25 empty bands): 7 s on 4 vCPUs (AMD EPYC).", "Together these used 8.9 vCPU-minutes."]}}